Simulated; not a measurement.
{"formula": "Mn2CoSn", "space_group": "Imm2", "property": "electric field gradients and quadrupole couplings", "method": {"name": "r²SCAN", "program": "dft", "known_error": "In our tests on 74 crystals, none a known magnet or with a U, 83 quadrupole couplings lay typically 10% from the measured ones, but small ones can be far off, and in four salts with nearly degenerate d orbitals Fe's Mössbauer splittings were mostly 1.6 to 3 times too large."}, "notes": ["The gradients are for atoms at rest. Vzz is the tensor's principal value of largest size. A coupling is the size of eQVzz/h, for the isotope's tabulated quadrupole moment Q (Stone, IAEA, INDC(NDS)-0833, 2021). A site's number counts its element's sites in the structure's order.", "Spin–orbit coupling is left out, which can move the gradients at and beside Sn. In our tests it moved some heavy elements' by next to nothing, and Bi's in Bi₂Se₃ by over half.", "The gradients are those of the magnetic state, whose order, uneven filling of the orbitals or slight distortion can give a site a gradient or an asymmetry that the structure's symmetry forbids. Where it makes a site's atoms differ, the largest is given. An NQR line leaves out the hyperfine field of that order, which would split it.", "The remaining notes are on the crystal's structure and ground state.", "r²SCAN puts the magnetic metals Cr, Fe and Co too low in energy beside many of their compounds, so one that has been made can seem unstable, most of all where that element is among its competing phases.", "r²SCAN can give a metal moments that are too large, or that the real one lacks, and can choose the wrong order.", "r²SCAN's large moments on Mn made several metals' volumes over 5% too large in our tests."], "caution": "Some of these results are doubtful; see the notes after them.", "values": {"sites": {"Mn1": {"Vzz_1e21_V_per_m2": -1.69, "asymmetry": 0.18, "isotope": "55Mn", "quadrupole_coupling_size_MHz": 13.5, "highest_NQR_line_MHz": 4.03}, "Mn2": {"Vzz_1e21_V_per_m2": -2.99, "asymmetry": 0.55, "isotope": "55Mn", "quadrupole_coupling_size_MHz": 23.9, "highest_NQR_line_MHz": 6.81}, "Co": {"Vzz_1e21_V_per_m2": -2.79, "asymmetry": 0.78, "Vzz_axis": "along b", "isotope": "59Co", "quadrupole_coupling_size_MHz": 28.3, "highest_NQR_line_MHz": 5.67}, "Sn": {"Vzz_1e21_V_per_m2": -4.49, "asymmetry": 0.3}}}, "structure": {"cell": {"a": 3.534, "b": 4.172, "c": 8.183}, "sites": [["Mn", "2a", 0, 0, 0], ["Mn", "2b", 0, 0.5, 0.2531], ["Co", "2a", 0, 0, 0.5149], ["Sn", "2b", 0, 0.5, 0.7606]], "relaxed_in": "r²SCAN", "starting_structure": "a calculated one from the Materials Project"}, "ground_state": {"method": "r²SCAN", "program": "dft", "energy_above_hull_meV_per_atom": 76, "magnetic_order": "antiferromagnetic"}, "notes_on_the_results": {"notes": ["By Löwdin's projections, Co's d orbitals hold 7.83 electrons, and dxy + dx²−y² − (dxz + dyz)/2 − dz² is −0.07, with z along the axis of Vzz. These counts move charge from anions to cations, so they compare only between sites with like neighbours, and to about 0.03 electron. A positive imbalance makes Vzz more positive, but uneven p orbitals, which aren't counted, often outweigh it.", "At Mn1, Mn2 and Sn, a coarser mesh of k-points may change the gradient by up to a quarter, or by 0.04 × 10²¹ V/m² where it is small.", "The remaining notes are on the crystal's structure and ground state.", "The crystal's relaxation began in space group F-43m with 4 atoms in the primitive cell, and didn't keep that symmetry.", "Against the structure on which the magnetic orders were first compared, the lowest one's relaxation strains the crystal by up to 26.3% and shifts atoms by up to 0.05 Å."]}, "run_times": {"this_property": ["r²SCAN single point with electric field gradients, 2 runs (8 atoms, spin-polarised): 1.9 min (1,560 k-points) and 4.0 min (3,136 k-points) on 16 vCPUs.", "r²SCAN single point (8 atoms, 672 k-points, spin-polarised): 98 s on 16 vCPUs (Intel Xeon).", "Together these used 2.0 vCPU-hours."]}}